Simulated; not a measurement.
{"formula": "Ba3LaRuIrO9", "space_group": "P6_3mc", "property": "altermagnetism and spin splitting", "method": {"name": "r²SCAN", "program": "dft", "known_error": "Its classing of a given order agreed with a second analysis for all 137 antiferromagnets in our tests, so it is as sure as the calculated order and structure."}, "notes": ["The values leave out spin–orbit coupling.", "The remaining notes are on the crystal's structure and ground state.", "The magnetic orders were compared without spin–orbit coupling, which is strong on Ru, and can change which is lowest.", "r²SCAN can choose the wrong magnetic order, or give one to a crystal that really has none."], "caution": "The crystal's structure or ground state is in some doubt; see the notes after the results.", "structure": {"cell": {"a": 5.953, "c": 15.048}, "sites": [["Ba", "2a", 0, 0, 0], ["Ba", "2b", "1/3", "2/3", 0.1397], ["Ba", "2b", "1/3", "2/3", 0.8528], ["La", "2a", 0, 0, 0.2476], ["Ru", "2b", "1/3", "2/3", 0.4169], ["Ir", "2b", "1/3", "2/3", 0.5815], ["O", "6c", 0.1795, 0.8205, 0.3466], ["O", "6c", 0.1788, 0.8212, 0.6566], ["O", "6c", 0.4915, 0.5085, 0.4974]], "relaxed_in": "r²SCAN", "starting_structure": "a calculated one from the Materials Project"}, "values": {"is_altermagnet": false, "largest_spin_moment_within_a_sphere_μB": 1.12, "best_other_order_less_best_altermagnet_meV_per_magnetic_atom": -13}, "ground_state": {"method": "r²SCAN", "program": "dft", "energy_above_hull_meV_per_atom": 3, "magnetic_order": "antiferromagnetic"}, "notes_on_the_results": {"notes": ["In the calculated order, spins are opposed in 2/3 of the Ru–Ru pairs at 5.95 Å and in 1/3 at 8.27 Å. The real crystal's pattern can be another.", "It isn't an altermagnet, since a translation takes one spin's atoms to the other's, which makes the two spins' bands the same at every k-point. Of the orders that were searched, the best altermagnet lies 13 meV per Ru higher. That compares the best order of each sort on the structure and k-points of the search's rougher runs, and so leaves out what each gains by relaxing.", "The remaining notes are on the crystal's structure and ground state.", "The ground state's band edges weren't searched for again with spin–orbit coupling, so its gap with that may be too wide.", "Without a U, the gap in r²SCAN of a compound with moments on an open d shell can be several times too narrow."]}}